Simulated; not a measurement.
{"material": "amorphous NbYO₄ on GaN", "family": "amorphous insulators on GaN and silicon carbide", "design": {"channel": "GaN", "host": "Y", "guest": "Nb", "share": 0.5, "nitrogen": 0}, "what": "band alignment of amorphous NbYO₄ on GaN(0001)", "method": "The line-up is the mean of 10 stacks in r²SCAN, and the insulator's edges are the median of 6 vibrating cells in dielectric-dependent PBE0. All were quenched with the learned potential PET-MAD. The channel's edges are HSE06's, with spin–orbit coupling. The code is our DFT code, but for the channel's lattice and spin–orbit shift and the permittivity, which are VASP's. The interfaces are abrupt, with no interlayer. A stack has a gap if r²SCAN gives it over 0.3 eV at its one k-point. The others are averaged in, and the barriers are unsound if they are the majority. VASP is version 6.6.1, in our patched build r9 for the channel, and our patched build r10 for the permittivity. Stacks and cells of the glass are tested by their structures, with limits of our own, and those that fail are left out of the means. A stack fails if no chain of bonds leads through its insulator, if it holds a molecule of N₂, or if it partly crystallised. A cell of the glass fails for either of the last two reasons, and also counts as partly crystallised if neighbouring cations' bond-order vectors q₆ overlap by over 0.5 on average. One with a bond between two anions is also run in r²SCAN on 2×2×2 k-points, and fails unless it has a gap of at least 0.5 eV there. Any that fail several tests are counted under only one. The method's own check against measurements was made without these tests. In 1 of the 6 cells of the glass that count, the relaxation stopped with a force of over 0.1 eV/Å left. The largest is 0.26 eV/Å. In 4 of the 6 cells of the glass that count, the conduction edge passes over a different number of empty levels in the snapshot than at rest, so its shift with the vibrations is partly a change of level. PET-MAD gives forces in two ways, as the gradient of its energy and by a quicker direct prediction, which needn't agree with it. The glass alone was quenched with the gradient. The stacks, and the glasses in the method's own check against measurements, were quenched with the direct forces. On average, the middles of the stacks' films are 83% as dense as the glass. The optical permittivity is from r²SCAN in VASP.", "check_against_measurements": {"summary": "Barriers for holes were compared with 18 photoemission values from three groups, mostly of simple oxides on GaN. A change of insulator within one group's values was 0.63 eV off, against 1.03 eV for predicting no change, but among the metal oxides alone it was hardly better than predicting no change. Barriers for electrons failed the same check (1.6 eV off, no better than no change), and oxynitrides, the interface's own dipole and the other properties are unchecked.", "properties": {"barrier for holes": {"bar": "missed, with an error in a change of 0.63 eV, where 0.5 was allowed and predicting no change gives 1.03", "least_change_taken_as_resolved": "0.65 eV"}}, "failed": {"barrier for electrons": "an error in a change of 1.63 eV, against a bar of 0.50 and 1.60 for predicting no change"}}, "known_limit": "Against 12 measured cases on GaN and SiC, ten of this method's conduction edges were within about 0.8 eV, as often high as low. MgO's was about 3 eV too low, and that of an oxide of Al and Ti 1.5 eV too high. So a change in the barrier for electrons between insulators was no better than predicting none.", "caveats": ["By our own rule, a cell is partly crystallised if its cations' strongest Bragg peak is over half a perfect crystal's. Glassy ones have 0.15 to 0.4 of it, and some lie between.", "The hybrid's gaps of these glasses can miss those of real films by about 2 eV either way. Silica's is 9.9 eV against a measured 8.9 (Afanas'ev and Stesmans, 2000), and MgO's barriers on GaN are 2.3 eV for holes and 0.1 for electrons, against a measured 1.2 and 2.8 (Supardan and colleagues, 2019)."], "percent_of_stacks_with_a_gap": 100.0, "channel_gap_ev": 3.154, "values": {"electron_barrier_ev": 1.099, "hole_barrier_ev": 1.216, "insulator_gap_ev": 5.469, "density_g_cm3": 4.746, "optical_permittivity": 4.052}, "standard_errors_of_sampling": {"electron_barrier_ev": 0.14, "hole_barrier_ev": 0.127, "insulator_gap_ev": 0.108, "density_g_cm3": 0.051, "optical_permittivity": 0.056}, "tests_of_the_structures": {"stacks": {"calculated": 10, "passed": 10}, "cells_of_the_glass": {"calculated": 6, "passed": 6}}, "definitions": "The barrier for holes is the channel's valence edge less the insulator's, and that for electrons is the insulator's conduction edge less the channel's. By our own rule, the glass's valence edge passes over one filled level for every 20 anions, which in oxides usually puts it 0.2 to 0.7 eV under the highest, and with nitrogen can put it further. Its conduction edge passes over up to as many empty levels that are spread over fewer than ten atoms.", "run_times": ["r²SCAN and HSE06 on the channel's crystal in our DFT code (4 atoms): 11 s on 16 vCPUs (Intel Xeon).", "melt and quench of the insulator on the channel with PET-MAD, 10 runs (279 atoms): 805 to 2,415 s each on 16 vCPUs (AMD EPYC, Intel Xeon).", "r²SCAN relaxation of the stack in our DFT code, 10 runs (369 atoms): 397 to 847 s each on 16 vCPUs (AMD EPYC, Intel Xeon).", "melt, quench and vibrations of the glass with PET-MAD, on its energy's gradient, 6 runs (96 atoms): 2,580 to 2,830 s each on 4 vCPUs (AMD EPYC).", "r²SCAN relaxation of the glass in our DFT code, 6 runs (96 atoms): 175 to 1,044 s each on 16 vCPUs (AMD EPYC, Intel Xeon).", "levels of the glass in our DFT code, once with HSE06 and twice with dielectric-dependent PBE0, 6 runs (96 atoms): 197 to 313 s each on 16 vCPUs (AMD EPYC)."]}